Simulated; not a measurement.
{"formula": "Cr3Ni5", "space_group": "Cmmm", "property": "optical response and colour of a metal", "method": {"name": "r²SCAN", "program": "dft", "known_error": "In our tests on 21 metals, its reflectance near 633 nm missed the measured one by 4 percentage points in the median, but by 19 to 28 in copper, TiN and AuAl₂, and in an earlier test by 38 in VN."}, "notes": ["The spectrum is that of independent particles, without local fields or spin–orbit coupling. The free electrons' damping isn't calculated, but taken as 0.1 eV. The transitions between bands are smeared by 0.1 eV, and their lifetimes, which would smooth peaks and dips, are left out.", "A reflectance is a flat surface's at normal incidence, and the colour is that of its mirror reflection in daylight. They and ε are means over polarisations. The film is free-standing and has that mean ε, and the sunlight is AM1.5G. The sphere is far smaller than the wavelength, and a value for a range is a mean over photon energy. The dip is the lowest clear local minimum from 390 to 750 nm, and its place is only rough.", "These are the figures of the magnetic order that is given, and can change much with that order. The plasma energy and colour can be far off if the moments are false.", "The lowest plasmon is taken as the first energy at which ε₁ rises through zero with an ε₂ under 2, or under 5 if that zero is sharp. The strongest peak of energy loss can lie far higher. Over 8 eV ε₁ often grazes zero, so the plasmon can be many eV wide, and another zero could have counted. Its energy hasn't been tested against measurement.", "The remaining notes are on the crystal's structure and ground state.", "r²SCAN puts the magnetic metals Cr, Fe and Co too low in energy beside many of their compounds, so one that has been made can seem unstable, most of all where that element is among its competing phases.", "r²SCAN can give a metal moments that are too large, or that the real one lacks, and can choose the wrong order.", "r²SCAN's large moments on Cr made several metals' volumes over 5% too large in our tests."], "values": {"unscreened_plasma_energy_of_free_electrons_eV": 3.62, "least_unscreened_plasma_energy_over_polarisations_eV": 3.32, "polarisation_of_plasmon_and_onset": "along b", "lowest_plasmon_eV": 11.09, "interband_onset_eV": null, "reflectance_percent": {"450 nm": 63, "550 nm": 62, "633 nm": 56, "650 nm": 55}, "permittivity_at_633_nm": {"ε1": 7.3, "ε2": 29}, "dip_in_reflectance": {"wavelength_nm": 670, "reflectance_percent": 55}, "interband_ε2": {"0.5 eV": 93, "0.75 eV": 59, "1 eV": 43, "1.25 eV": 36, "1.5 eV": 29, "2 eV": 30, "3 eV": 22, "5 eV": 7.1}, "colour_CIELAB": {"L*": 82, "a*": -3, "b*": -2, "C*": 4}, "sunlight_absorbed_by_an_opaque_piece_percent": 36, "daylight_through_a_10_nm_film_percent": 13, "width_of_hyperbolic_range_eV": 0.0, "absorption_of_a_small_sphere_in_water_um2_per_um3": {"400 to 700 nm": 9.5, "700 to 1350 nm": 4.5}, "mean_interband_ε2_from_800_to_2500_nm": 48}, "structure": {"cell": {"a": 7.112, "b": 7.225, "c": 3.537}, "sites": [["Cr", "2a", 0, 0, 0], ["Cr", "4h", 0.252, 0, 0.5], ["Ni", "2b", 0.5, 0, 0], ["Ni", "4e", 0.25, 0.25, 0], ["Ni", "4j", 0, 0.2538, 0.5]], "relaxed_in": "r²SCAN", "starting_structure": "a calculated one from the Alexandria database"}, "ground_state": {"method": "r²SCAN", "program": "dft", "energy_above_hull_meV_per_atom": 34, "magnetic_order": "ferrimagnetic"}, "notes_on_the_results": {"notes": ["The free electrons' plasma energy is 3.62 eV (3.6 along a, 3.9 along b and 3.3 along c). The plasmon is given for light polarised along b, where the crystal conducts best. That polarisation's ε₁ first rises through zero at 1.65 eV, but with an ε₂ of 23 that is too damped to count as a plasmon. The lowest zero that is sharp, or has little loss, is the plasmon at 11.09 eV.", "Up to 8 eV, the mean ε₂ of the transitions between bands has a local peak of 34 at 2.2 eV. For light polarised along b, the ε₂ of the transitions between bands is already over 1 at 0.3 eV, the lowest energy that is looked at, so no onset is given. A clear window, in which it stays under 1 just above the plasmon, is looked for only where the plasmon lies under 5 eV.", "At 633 nm, depending on the polarisation, it reflects 57% along a, 55% along b and 56% along c, a contrast of 2 points.", "The absorption of a small sphere of it in water has no strong, clear peak between 0.5 and 5 eV, but rises to 73 μm² per μm³ by 5 eV. The sphere's plasmon needs ε₁ near −3.5 and a small ε₂.", "From 2.18 eV to 2.34 eV, ε₁ is negative for one polarisation and positive for another, and that is the widest of several such stretches. But to count as hyperbolic it has to be larger in size than ε₂ in both, and no such range is 0.05 eV wide. Within that stretch it comes nearest at 2.25 eV, where ε is −1.5 + 35i along a, −3.7 + 33i along b and 4.0 + 33i along c."]}, "run_times": {"this_property": ["r²SCAN single point with independent-particle optics (8 atoms, 1,008 k-points, 71 empty bands, spin-polarised): 63 min on 16 vCPUs (AMD EPYC)."]}}